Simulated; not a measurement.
{"formula": "MgScSe2", "space_group": "P-3m1", "property": "plasma frequency and Fermi velocity", "method": {"name": "r²SCAN", "program": "The DFT code and BoltzTraP2 26.3.1", "known_error": "In our tests on 28 metals, its plasma frequencies missed the measured ones by 13% in the median and were mostly too high, most of all in the magnets Fe and FeSn, at 1.7 and 2.6 times the measured."}, "notes": ["BoltzTraP2 interpolated the bands from 744 irreducible k-points. The sums over the Fermi surface are at 300 K, without spin–orbit coupling. The plasma frequency is Drude's, unscreened. All electrons are taken to have one mean free path λ, which isn't calculated. Correlations that make electrons heavier are left out."], "values": {"plasma_frequency_eV": 3.16, "rms_fermi_velocity_1e5_m_per_s": 4.87, "resistivity_times_mean_free_path_1e-16_ohm_m2": 25.4, "lowest_plasma_frequency_eV": 0.42, "highest_plasma_frequency_eV": 3.86, "resistivity_times_mean_free_path_along_best_axis_1e-16_ohm_m2": 17.0, "resistivity_times_mean_free_path_along_worst_axis_1e-16_ohm_m2": null}, "structure": {"cell": {"a": 3.854, "c": 19.072}, "sites": [["Mg", "1a", 0, 0, 0], ["Mg", "2d", "1/3", "2/3", 0.166], ["Sc", "1b", 0, 0, 0.5], ["Sc", "2d", "1/3", "2/3", 0.6619], ["Se", "2c", 0, 0, 0.2488], ["Se", "2d", "1/3", "2/3", 0.4177], ["Se", "2d", "1/3", "2/3", 0.9169]], "relaxed_in": "r²SCAN", "starting_structure": "a calculated one from the Alexandria database"}, "ground_state": {"method": "r²SCAN", "program": "dft", "energy_above_hull_meV_per_atom": 38, "magnetic_order": "none"}, "notes_on_the_results": {"notes": ["The plasma frequency is 3.86 eV in the ab plane and 0.42 along c, with a root mean square of 3.16. On their own k-mesh, these sums have 0.33 states per eV and atom at the Fermi level.", "The resistivity times λ is 17.0 × 10⁻¹⁶ Ω m² in the ab plane and 1200 along c, with a harmonic mean of 25.4. A product of over 999 isn't given as a value, since it is only rough, and the k-mesh's noise can make it far too low."]}, "run_times": {"this_property": ["r²SCAN single point with band energies (12 atoms, 200 k-points, bands at 38 k-points): 21 s on 4 vCPUs (AMD EPYC).", "r²SCAN single point with band energies, 6 runs (12 atoms, 200 k-points): from 15 s (bands at 231 k-points) to 25 s (bands at 744 k-points) on 16 vCPUs (AMD EPYC), summing to 1.9 min.", "BoltzTraP2, band interpolation and Boltzmann transport, 4 runs (12 atoms, 6 bands): from 4 s (38 irreducible k-points) to 7 s (744 irreducible k-points) on 4 vCPUs (AMD EPYC), summing to 21 s.", "Together these used 32 vCPU-minutes."]}}